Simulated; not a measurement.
{"formula": "Rb2ZnBiH", "space_group": "P2_1/m", "property": "Bader charges", "method": {"name": "r²SCAN+rVV10, with Bader's analysis of the density", "program": "our DFT code", "known_error": "In our tests on over 100 crystals, our DFT code's and VASP's mean charges of an element differed by 0.01 e in the median, and by about 0.3 e at most, in perchlorates, where our DFT code's match a calculation with all the electrons."}, "notes": ["A Bader charge is not an oxidation state: in a salt it's usually smaller, and in an alloy it also counts how the atoms share the space.", "Our own script averages the atoms' charges, and gives any maximum of the density on a bond between two like atoms of a non-metal or metalloid to those atoms.", "The values leave out spin–orbit coupling.", "The remaining notes are on the crystal's structure and ground state.", "Without spin–orbit coupling, the gap in r²SCAN+rVV10 of a compound of Pb, Bi or Po can be far wider than the real one, as it is in PbTe and Bi₂Te₃.", "With spin–orbit coupling a gap in r²SCAN+rVV10 is usually too narrow, so it needn't be nearer the real one than the gap without."], "structure": {"cell": {"a": 7.374, "b": 4.573, "c": 10.222, "beta": 108.92}, "sites": [["Rb", "2e", 0.2013, 0.25, 0.4014], ["Rb", "2e", 0.2149, 0.25, 0.9614], ["Zn", "2e", 0.5502, 0.25, 0.7646], ["Bi", "2e", 0.6528, 0.25, 0.2861], ["H", "2e", 0.7904, 0.25, 0.8287]], "relaxed_in": "r²SCAN+rVV10", "starting_structure": "a calculated one from the Alexandria database"}, "values": {"mean_charges_e": {"Rb": 0.74, "Zn": 0.2, "Bi": -1.12, "H": -0.56}, "mean_basin_volumes_Å3": {"Rb": 32.4, "Zn": 23.2, "Bi": 58.2, "H": 16.3}}, "ground_state": {"method": "r²SCAN+rVV10", "program": "our DFT code", "energy_above_hull_meV_per_atom": 27, "magnetic_order": "none"}, "run_times": {"this_property": ["Our DFT code, r²SCAN+rVV10 single point with Bader charges (10 atoms, 120 k-points): 13 s on 16 vCPUs (Intel Xeon)."]}}